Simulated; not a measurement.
{"material": "amorphous SiO₂/largely crystalline HfO₂ with an oxide layer of 50% Ca and 50% Sc", "family": "dipole layers between amorphous silica and largely crystalline hafnia", "design": {"dopant": "Sc", "codopant": "Ca", "share": 50}, "added_cations_1e14_per_cm2": {"Ca": 3.63, "Sc": 3.63}, "method": "Learned potentials made this structure. NEP89 quenched the two films, and PET-MAD relaxed them, and then, with every mass set to 25 u, melted the middle of the stack at 5000 K, held it at 3200 K for 4.5 ps, cooled it to 1400 K in 9 ps and then to 100 K, and relaxed it. r²SCAN at 500 eV (PAW, Γ point, dipole correction) then relaxed it for up to 12 steps, towards 0.12 eV/Å. Atoms tagged 0 stayed where the potentials put them, and those tagged 2 moved as one body. The undoped stacks' and crystalline oxides' values were calculated beforehand in the DFT code, with the same PAW files. A threshold shift is the vacuum step of a blank, which is the same stack with a layer of HfO₂, less this stack's.", "check_against_measurements": "This method missed its check: for six elements, differences between mean shifts were 0.32 V off, where 0.25 was allowed and predicting no change gives 0.44. That supports a large change's direction, and not its size. The other quantities are unchecked. No measured shift was compared for Ca. Measured with Sc alone, in other stacks: −0.05 V for a whole film of its oxide, with fixed charge taken out (Adachi et al., ECS Transactions 11(4), 157, 2007).", "limits": "There is no silicon channel, gate metal or fixed charge, and the layer was put at the interface by hand. The potentials have no explicit long-range electrostatics. PET-MAD's energies favour large dipoles more than r²SCAN's do, so it probably exaggerates differences between layers. The slab's free faces can set its gap. The melt's height is fixed by an assumed volume for each oxide, which the added thickness mostly repeats.", "note": "This is one small glass. Its step scatters from glass to glass by 0.6 to 1.2 V, depending on the layer, so only the mean of many is a prediction. A state's shares are as the DFT code divides it among the atoms, and another division would give other shares.", "zero_of_the_shifts": "The blank only adds HfO₂ to HfO₂, which should shift nothing, yet its vacuum step lies 0.26 ± 0.05 V from that of the stack with no layer, for an unknown cause. So the zero of these shifts is unsure by about that much, and those from the blank were mostly more negative than the measured ones.", "threshold_shift_of_all_cells_V": {"mean": -0.496, "standard_error": 0.076, "cells": 128, "mean_from_the_stack_with_no_layer": -0.231}, "r2SCAN": {"vacuum_step_hafnia_less_silica_eV": -1.057, "slab_gap_eV": 4.47, "highest_filled_state_shares": {"O": 0.95, "Si": 0.0, "Hf": 0.04, "Sc": 0.0, "Ca": 0.01}, "lowest_empty_state_shares": {"O": 0.39, "Si": 0.0, "Hf": 0.61, "Sc": 0.0, "Ca": 0.0}, "threshold_shift_V": -0.587, "largest_force_left_eV_per_angstrom": 0.095, "dopants": {"Ca": {"effective_coordination_number": 4.97, "oxygen_bond_angstrom": 2.345, "share_of_its_oxygens_on_Si": 0.35, "share_of_its_oxygens_on_Hf": 0.6}, "Sc": {"effective_coordination_number": 4.37, "oxygen_bond_angstrom": 2.02, "share_of_its_oxygens_on_Si": 0.67, "share_of_its_oxygens_on_Hf": 0.33}}, "Si_O_Si_bridges": 42, "oxygens_on_one_Si": 12, "O_O_bonds": 0}, "structure_from_the_learned_potentials": {"cell_angstrom": [10.5, 10.5, 28.0], "elements": "O Si Si O O Si Si O O Si O O Si O O O O O Si O O O O O O O O O Si O O Si O O O Si Si O O O Si O O O Si O O Si O O Si Si Si O Si O O O O Si O O Si Si Si O Si Si O O O O O O Hf O Hf Hf O O O O Hf Hf O Hf O O O O O O Hf Hf O O Hf Hf O O Hf O O Hf Hf O O O O Hf Hf O O Hf O O Hf O O O O O Hf O O Hf O Hf O Hf O O O O Hf O O O Hf O O O O Hf Sc Sc Ca O Ca O O O O Ca O O Sc Ca O O O Sc", "tags": "011101000001011010001111010101010000000011110111101000111001010111011001112211222121221112221211221122122221111211211122121212111222221211221121111111111111111111", "positions_angstrom": [[0.079, 10.281, 7.469], [5.361, 4.134, 13.721], [7.223, 6.804, 12.265], [0.868, 3.582, 9.655], [1.404, 2.57, 7.265], [6.877, 3.605, 8.858], [5.028, 10.358, 6.833], [2.867, 2.865, 5.155], [10.083, 4.404, 7.489], [9.795, 4.608, 5.877], [2.537, 8.238, 8.238], [0.125, 7.292, 12.111], [1.362, 2.436, 5.644], [9.289, 9.593, 11.695], [5.621, 2.995, 9.678], [9.0, 10.304, 5.31], [5.945, 7.742, 9.132], [5.268, 10.115, 8.413], [1.043, 3.939, 8.065], [8.203, 4.44, 5.526], [8.796, 9.132, 9.104], [5.923, 6.275, 11.31], [1.136, 2.216, 11.8], [0.871, 8.917, 10.136], [4.459, 1.349, 6.53], [1.281, 9.62, 12.691], [0.972, 0.906, 5.253], [4.322, 8.87, 10.839], [0.024, 10.211, 5.832], [1.166, 4.796, 11.929], [4.045, 9.175, 6.3], [4.694, 2.719, 10.972], [6.815, 3.069, 7.309], [0.403, 8.743, 5.31], [2.076, 5.134, 7.67], [9.358, 0.05, 8.521], [3.682, 5.298, 7.892], [0.218, 3.483, 5.117], [10.279, 6.094, 5.428], [7.656, 1.917, 5.19], [5.724, 6.233, 9.646], [2.13, 10.134, 15.86], [8.105, 7.463, 11.077], [3.284, 3.577, 10.758], [0.621, 7.326, 6.05], [4.216, 5.629, 9.402], [5.38, 3.398, 12.289], [5.484, 9.192, 9.767], [6.783, 9.774, 10.604], [2.228, 7.192, 5.84], [0.239, 8.875, 11.715], [4.264, 2.882, 6.001], [7.805, 0.562, 6.055], [8.265, 0.832, 7.6], [8.399, 4.138, 13.637], [8.228, 3.26, 9.632], [6.74, 5.244, 8.891], [6.435, 10.212, 6.051], [4.238, 3.925, 7.259], [1.353, 6.368, 11.545], [4.31, 6.599, 7.139], [1.277, 6.449, 9.904], [3.308, 7.849, 6.849], [1.742, 3.515, 11.084], [1.148, 7.763, 8.942], [9.864, 0.925, 9.746], [7.058, 3.302, 5.738], [8.198, 9.014, 10.609], [2.657, 6.961, 12.217], [5.545, 3.432, 5.122], [0.199, 7.421, 7.635], [8.006, 5.543, 12.903], [1.588, 7.459, 18.594], [7.111, 2.096, 17.044], [4.178, 3.732, 21.357], [0.296, 3.735, 22.832], [5.677, 8.926, 18.724], [3.172, 0.352, 17.386], [5.593, 5.487, 20.874], [3.064, 5.482, 21.069], [2.738, 0.231, 22.88], [4.597, 1.916, 17.003], [6.842, 1.981, 22.458], [0.551, 5.692, 18.775], [8.315, 5.482, 21.07], [6.842, 8.98, 22.458], [1.645, 0.009, 18.663], [7.165, 5.635, 17.168], [4.506, 9.197, 16.989], [7.987, 7.23, 22.881], [5.547, 3.735, 22.83], [5.591, 1.985, 20.872], [3.255, 3.693, 16.615], [1.593, 8.979, 22.459], [6.92, 8.576, 16.844], [9.848, 5.85, 17.149], [1.592, 5.481, 22.46], [4.179, 7.232, 21.359], [6.915, 0.151, 18.674], [7.365, 0.175, 15.373], [1.592, 1.981, 22.458], [0.297, 0.235, 22.831], [6.93, 3.615, 14.302], [9.43, 3.732, 21.358], [9.429, 7.233, 21.358], [0.296, 7.236, 22.834], [0.342, 1.986, 20.874], [4.426, 3.65, 19.206], [9.637, 0.268, 19.236], [5.794, 9.135, 15.172], [5.755, 5.411, 18.687], [3.065, 8.981, 21.07], [4.559, 3.272, 14.852], [8.251, 7.214, 17.631], [7.988, 0.23, 22.88], [1.877, 3.849, 15.123], [8.31, 0.231, 17.227], [10.164, 3.737, 19.071], [2.737, 7.229, 22.882], [3.064, 1.984, 21.068], [1.555, 7.14, 15.326], [8.314, 8.982, 21.07], [5.994, 1.82, 15.414], [2.738, 3.731, 22.883], [4.923, 0.331, 14.755], [9.428, 0.233, 21.356], [4.382, 0.211, 19.185], [5.83, 2.129, 18.796], [9.753, 1.692, 17.061], [4.178, 0.232, 21.357], [5.546, 0.236, 22.83], [0.343, 5.486, 20.875], [8.314, 1.983, 21.068], [5.546, 7.235, 22.833], [0.34, 8.991, 18.789], [0.343, 8.985, 20.874], [2.135, 2.239, 17.594], [6.968, 3.752, 19.016], [6.843, 5.481, 22.459], [5.593, 8.985, 20.875], [4.448, 7.238, 19.14], [9.621, 7.226, 19.272], [7.988, 3.731, 22.882], [0.441, 1.841, 18.671], [0.703, 5.422, 15.623], [4.506, 7.316, 12.64], [0.472, 2.516, 14.02], [9.508, 4.306, 14.815], [3.229, 7.093, 17.115], [9.021, 3.0, 12.67], [9.495, 8.999, 17.259], [6.586, 7.886, 13.312], [4.103, 8.313, 14.343], [2.685, 10.443, 10.987], [5.013, 5.658, 13.713], [4.327, 1.214, 11.171], [9.587, 2.544, 10.723], [8.533, 3.843, 17.278], [6.954, 7.304, 19.116], [1.852, 5.054, 17.392], [4.492, 5.208, 17.07], [2.134, 8.788, 14.454]]}, "structure_after_r2SCAN": {"cell_angstrom": [10.5, 10.5, 28.0], "elements": "O Si Si O O Si Si O O Si O O Si O O O O O Si O O O O O O O O O Si O O Si O O O Si Si O O O Si O O O Si O O Si O O Si Si Si O Si O O O O Si O O Si Si Si O Si Si O O O O O O Hf O Hf Hf O O O O Hf Hf O Hf O O O O O O Hf Hf O O Hf Hf O O Hf O O Hf Hf O O O O Hf Hf O O Hf O O Hf O O O O O Hf O O Hf O Hf O Hf O O O O Hf O O O Hf O O O O Hf Sc Sc Ca O Ca O O O O Ca O O Sc Ca O O O Sc", "tags": "011101000001011010001111010101010000000011110111101000111001010111011001112211222121221112221211221122122221111211211122121212111222221211221121111111111111111111", "positions_angstrom": [[0.079, 10.281, 7.469], [5.386, 3.993, 13.501], [7.3, 6.641, 12.082], [0.918, 3.592, 9.656], [1.404, 2.57, 7.265], [6.888, 3.624, 8.824], [5.028, 10.358, 6.833], [2.867, 2.865, 5.155], [10.083, 4.404, 7.489], [9.795, 4.608, 5.877], [2.537, 8.238, 8.238], [0.049, 7.328, 12.068], [1.362, 2.436, 5.644], [9.178, 9.568, 11.642], [5.56, 3.063, 9.544], [9.0, 10.304, 5.31], [5.95, 7.742, 9.055], [5.268, 10.115, 8.413], [1.043, 3.939, 8.065], [8.203, 4.44, 5.526], [8.726, 9.146, 9.048], [5.998, 6.149, 11.149], [1.1, 2.213, 11.789], [0.79, 8.911, 10.063], [4.459, 1.349, 6.53], [1.176, 9.696, 12.555], [0.972, 0.906, 5.253], [4.263, 8.779, 10.75], [0.024, 10.211, 5.832], [1.126, 4.834, 11.927], [4.045, 9.175, 6.3], [4.677, 2.68, 10.832], [6.815, 3.069, 7.309], [0.403, 8.743, 5.31], [2.076, 5.134, 7.67], [9.358, 0.05, 8.521], [3.682, 5.298, 7.892], [0.218, 3.483, 5.117], [10.279, 6.094, 5.428], [7.656, 1.917, 5.19], [5.759, 6.217, 9.512], [2.104, 9.9, 15.424], [8.139, 7.38, 10.912], [3.296, 3.618, 10.876], [0.621, 7.326, 6.05], [4.225, 5.631, 9.388], [5.543, 3.195, 12.107], [5.445, 9.16, 9.729], [6.715, 9.698, 10.622], [2.228, 7.192, 5.84], [0.144, 8.903, 11.625], [4.264, 2.882, 6.001], [7.805, 0.562, 6.055], [8.265, 0.832, 7.6], [8.401, 3.924, 13.406], [8.219, 3.281, 9.612], [6.763, 5.261, 8.726], [6.435, 10.212, 6.051], [4.238, 3.925, 7.259], [1.27, 6.392, 11.508], [4.31, 6.599, 7.139], [1.241, 6.442, 9.874], [3.308, 7.849, 6.849], [1.736, 3.521, 11.14], [1.139, 7.755, 8.92], [9.913, 0.887, 9.74], [7.058, 3.302, 5.738], [8.133, 8.96, 10.541], [2.544, 7.081, 12.15], [5.545, 3.432, 5.122], [0.199, 7.421, 7.635], [8.1, 5.366, 12.668], [1.599, 7.211, 18.062], [7.186, 1.821, 16.564], [4.159, 3.465, 20.808], [0.277, 3.468, 22.283], [5.709, 8.673, 18.221], [3.186, 0.09, 16.932], [5.574, 5.22, 20.326], [3.044, 5.215, 20.52], [2.718, -0.036, 22.331], [4.652, 1.602, 16.533], [6.822, 1.714, 21.909], [0.567, 5.446, 18.253], [8.296, 5.216, 20.521], [6.823, 8.714, 21.909], [1.648, -0.252, 18.197], [7.203, 5.414, 16.621], [4.542, 8.964, 16.515], [7.968, 6.964, 22.333], [5.528, 3.468, 22.281], [5.571, 1.718, 20.323], [3.33, 3.43, 16.278], [1.574, 8.713, 21.91], [6.996, 8.415, 16.392], [9.901, 5.616, 16.632], [1.573, 5.214, 21.911], [4.16, 6.965, 20.81], [6.924, -0.095, 18.186], [7.401, -0.048, 14.872], [1.573, 1.714, 21.909], [0.277, -0.032, 22.282], [6.936, 3.548, 14.129], [9.41, 3.465, 20.809], [9.409, 6.967, 20.809], [0.276, 6.97, 22.285], [0.322, 1.719, 20.325], [4.398, 3.377, 18.602], [9.606, 0.021, 18.655], [5.837, 8.94, 14.738], [5.795, 5.19, 18.152], [3.046, 8.714, 20.521], [4.555, 3.057, 14.519], [8.293, 6.972, 17.099], [7.968, -0.036, 22.331], [1.897, 3.454, 14.8], [8.335, -0.051, 16.73], [10.16, 3.462, 18.508], [2.718, 6.962, 22.333], [3.045, 1.717, 20.52], [1.597, 6.84, 14.903], [8.295, 8.716, 20.521], [6.024, 1.577, 14.943], [2.719, 3.464, 22.334], [4.959, 0.123, 14.232], [9.409, -0.034, 20.808], [4.388, -0.062, 18.682], [5.875, 1.862, 18.276], [9.865, 1.377, 16.409], [4.158, -0.034, 20.808], [5.526, -0.031, 22.282], [0.324, 5.22, 20.326], [8.295, 1.716, 20.519], [5.526, 6.968, 22.284], [0.363, 8.726, 18.244], [0.323, 8.718, 20.325], [2.172, 1.956, 17.169], [6.969, 3.516, 18.494], [6.824, 5.214, 21.91], [5.574, 8.718, 20.326], [4.465, 6.981, 18.611], [9.626, 6.983, 18.735], [7.969, 3.464, 22.333], [0.44, 1.572, 18.129], [0.786, 5.091, 15.152], [4.486, 7.143, 12.365], [0.444, 1.912, 14.128], [9.553, 4.01, 14.526], [3.27, 6.848, 16.602], [8.848, 2.694, 12.485], [9.554, 8.735, 16.691], [6.646, 7.691, 13.136], [4.114, 8.104, 14.028], [2.614, 10.42, 10.859], [4.933, 5.483, 13.427], [4.269, 1.171, 10.858], [9.62, 2.529, 10.663], [8.54, 3.613, 16.763], [6.984, 7.039, 18.587], [1.921, 4.798, 16.957], [4.551, 5.006, 16.556], [2.127, 8.498, 14.046]]}, "run_times": ["melt and quench of 2 cells with the learned potential PET-MAD, 64 runs (162 atoms): 2,606 to 8,072 s each on 4 vCPUs (AMD EPYC, Intel Xeon).", "r²SCAN relaxation, 128 runs (162 atoms): 84 to 991 s each on 16 vCPUs (AMD EPYC, Intel Xeon).", "HSE06 single point, 4 runs (162 atoms): 425 to 813 s each on 16 vCPUs (AMD EPYC, Intel Xeon)."]}